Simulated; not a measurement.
{"formula": "LaBiO4", "space_group": "C2/c", "property": "point defect", "of": {"defect": "Sn on Bi's site"}, "method": {"name": "r²SCAN supercell at one k-point, searched from several starting structures in PBEsol, relaxed in VASP, given its energies by single points in our DFT code, corrected for its size, and set against HSE06's band edges", "program": "VASP 6.6.1 for the supercells' structures, with our DFT code for their energies, our DFT code for the band edges and the permittivity, and pydefect 0.10.1 for the correction", "known_error": "Twenty-four acceptors' levels were 0.26 eV from measured ones on average, and mostly too deep, and localised holes were up to 0.8 eV too deep; formation energies were 0.5 eV off for Schottky and Frenkel pairs, nearly all in halides, and a like calculation of neutral oxygen vacancies was 0.8 eV off. All those tests but the oxygen vacancies' had VASP's energies for the supercells, and not our DFT code's. The cells weren't relaxed again in our DFT code, which would usually change the energies only slightly. A capture's relaxation and emission peak are more sensitive to that."}, "notes": ["Charges from +3 to −1 were calculated, in a supercell of 60 atoms whose images lie 10.5 Å apart. There, at one mean-value k-point, away from Γ, VASP relaxed 20 defect structures with PBEsol, and then, with r²SCAN, the best at each charge that the defect held. A relaxation stops, often at its first step in the second functional, once it is predicted to gain under 4 meV more in the first or 8 meV in the second, and that gain is counted. One that runs out of steps may have up to 50 meV left. The size correction (after Kumagai and Oba) uses a static permittivity of 14 to 22 by axis.", "This Sn has no valence electron left to give once the defect's charge is −1, so at +3 the further holes are on the host's atoms. Only the nearest neighbours are listed, so longer bonds may be left out. In such a compound of Bi, HSE06's gap may be too wide as well as too narrow, and the levels' depths err with it. The edges' error also passes into the formation energies of charged states, and of those with a shallow or localised carrier.", "The remaining notes are on the crystal's structure and ground state.", "The gap in r²SCAN is typically 20 to 30% too narrow, by our tests."], "caution": "Some of these results are doubtful; see the notes after them.", "values": {"host_band_gap_eV": 2.45, "stable_charges": null, "transition_levels": [{"charges": "+3/0", "above_valence_band_eV": null, "below_conduction_band_eV": null}, {"charges": "0/-1", "above_valence_band_eV": null, "below_conduction_band_eV": null}], "formation_energy_with_fermi_level_at_valence_band_top_eV": {"+3": null, "+2": null, "+1": null, "0": 1.65, "-1": 2.83}, "formation_energy_with_fermi_level_in_mid_gap_eV": null, "growth_for_these_energies": {"chemical_potentials_from_elements_at_0_K_eV": {"Sn": -5.83, "Bi": -3.3}, "in_equilibrium_with": ["solid BiO₂ from the Materials Project", "solid La₃BiO₇ from Alexandria", "solid La₂Sn₂O₇ from the Materials Project"]}, "unpaired_electrons": {"+3": null, "0": 1, "-1": 0}, "capture_of_a_carrier": {"charge_before": 0, "captures": "electron", "zero_phonon_line_eV": 1.27, "relaxation_energy_eV": 0.87, "mean_phonon_energy_meV": 38, "huang_rhys_factor": 22.8, "classical_barrier_to_nonradiative_capture_eV": 0.05, "emission_peak_if_radiative_eV": null, "emission_width_at_300_K_eV": null}}, "structure": {"cell": {"a": 7.433, "b": 11.575, "c": 5.333, "beta": 128.98}, "sites": [["La", "4e", 0, 0.139, 0.25], ["Bi", "4e", 0, 0.5952, 0.25], ["O", "8f", 0.159, 0.2882, 0.6624], ["O", "8f", 0.2306, 0.4706, 0.2215]], "relaxed_in": "r²SCAN", "starting_structure": "a calculated one from the Open Quantum Materials Database"}, "ground_state": {"method": "r²SCAN", "program": "our DFT code", "energy_above_hull_meV_per_atom": 18, "magnetic_order": "none"}, "notes_on_the_results": {"notes": ["Aligned by the mean electrostatic potential, HSE06's valence-band top lies 0.79 eV below r²SCAN's, and its conduction-band bottom 0.27 eV above r²SCAN's, whose gap is 1.40 eV with the supercell's settings. These values leave out spin–orbit coupling, which widens the ground state's gap by 0.03 eV. Unless it is said below, a deep level stays put while those edges move, so its depth changes by that edge's shift.", "The formation energies and levels are from single points in our DFT code with r²SCAN, at the same k-point, on the structures that VASP relaxed: the perfect cell's and the defect's at charges of +3, +2, +1, 0 and −1, and also as the trapped hole distorts it. The elements' energies are our DFT code's too, as the chemical potentials are. The structures, the spins, the orbitals that decide which states count and the relaxation that follows a capture are VASP's. So are r²SCAN's own gap and band edges above, and the energy by which the perfect crystal traps a carrier, which therefore compares only roughly with the energies here.", "At the level (0/−1) the hole is localised on a single O (one with 2 La and 1 Sn neighbours). Its energy is taken from the orbital that it empties, in the distorted cell with that orbital filled, since r²SCAN would spread it out, and moves with the valence-band top from r²SCAN to HSE06.", "At a charge of −1, it has 6 O at 2.01 to 2.29 Å, where Bi had 6 O at 2.03 to 2.32 Å. At a charge of +3, it has 5 O at 2.00 to 2.09 Å, where Bi had 6 O at 2.03 to 2.32 Å (of which 1 O is now 2.82 Å away), and lies 0.6 Å off the site, and one O atom has moved 1.8 Å off its site, and two O have formed a bond of 1.43 Å. At a charge of 0 the defect has the localised hole. 76% of its orbital is on one O, with 6% on another O nearby. The first O's bond to Sn, of 2.01 Å, lengthens by 0.05 Å, and its 2 bonds to La, of 2.38 Å, lengthen by between 0.12 and 0.22 Å.", "By these energies the crystal can't form from O₂ at 1000 K and 1 bar (−1.10 eV for O), so the growth that needs the least of that gas is taken, whether or not it is the best.", "At a charge of 0 the defect can capture an electron from the conduction-band bottom, which frees 1.27 eV. The atoms then move, by 3.0 amu^½ Å in mass-weighted distance, and give 0.87 eV to phonons, so the emission peaks at 0.40 eV. Of that relaxation, 0.28 eV is the correction for the cell's size, mostly for the ions' polarisation beyond it. The motion and its forces are only those within the cell. By the forces that set off that motion, the phonons' mean energy is 38 meV, and so the Huang–Rhys factor is 23. That makes the band 0.43 eV wide at half its height in the cold, and 0.54 eV at 300 K. The two states' parabolas cross 0.05 eV up, which is the classical barrier to capture without light. Any error in HSE06's gap passes into these energies. Stiff modes rule the phonons' mean energy, so the Huang–Rhys factor is a lower bound. By these energies so much of what the capture frees goes to phonons that it would hardly give light, so its peak and width are only for information. In our tests in GaN, this method's emission peaks were 0.15 to 0.9 eV too low.", "By this method a hole also traps itself in the perfect crystal, by 0.57 eV, so no more than the rest of its depth binds it to the defect.", "With the Fermi level near enough to the valence-band top its energy is below zero, so it would form until it had pushed the Fermi level back.", "With two or more holes, this defect may have a lower structure than the search found, since two O atoms can then bond, and not every pair was tried. So the values that this is likeliest to change aren't given, and the others are for the structures that were found.", "The remaining notes are on the crystal's structure and ground state.", "The crystal lies 18 meV per atom above another structure of this formula, one from our own calculations in space group P2_1/c."]}, "run_times": {"this_property": ["Our DFT code, r²SCAN single point, 8 runs: from 10 s (12 atoms, 48 k-points) to 53 s (60 atoms, 1 k-point, spin-polarised) on 4 vCPUs, summing to 3.9 min.", "Our DFT code, HSE06 single point with band energies (12 atoms, 90 k-points, bands at 1 k-point): 98 s on 16 vCPUs (AMD EPYC).", "Our DFT code, r²SCAN single point with band energies, 2 runs (12 atoms, 128 k-points): 13 s (bands at 4 k-points) and 28 s (bands at 15 k-points) on 4 vCPUs.", "Our DFT code, r²SCAN DFPT Γ-point phonons, permittivity and Born charges with their ground state (12 atoms, 90 k-points, further k-points of its own for the field's response): 91 s on 16 vCPUs (AMD EPYC).", "pydefect, finite-size charge corrections, 30 runs: 2 to 3 s each on 4 vCPUs, summing to 73 s.", "Its runs, timed or not, include those on the perfect crystal, and any on an element, but not those behind its hull of competing phases."]}}